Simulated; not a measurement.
{"formula": "NaBH4", "space_group": "P4_2/nmc", "property": "point defect", "of": {"defect": "Ge on B's site"}, "method": {"name": "r²SCAN supercell at one k-point, searched from several starting structures in PBEsol, corrected for its size, and set against HSE06's band edges", "program": "VASP 6.6.1, with our DFT code for the band edges and the permittivity, and pydefect 0.10.1 for the correction"}, "notes": ["Charges from +1 to −3 were calculated, in a supercell of 96 atoms whose images lie 10.4 Å apart. There, at one mean-value k-point, away from Γ, VASP relaxed 19 defect structures with PBEsol, and then, with r²SCAN, the best at each charge that the defect held. A relaxation stops, often at its first step in the second functional, once it is predicted to gain under 4 meV more in the first or 8 meV in the second, and that gain is counted. One that runs out of steps may have up to 50 meV left. The size correction (after Kumagai and Oba) uses a static permittivity of 4.9 to 7.6 by axis.", "Only the nearest neighbours are listed, so longer bonds may be left out.", "The remaining notes are on the crystal's structure and ground state.", "The gap in r²SCAN is typically 20 to 30% too narrow, by our tests."], "caution": "Some of these results are doubtful; see the notes after them.", "structure": {"origin_choice": 2, "cell": {"a": 4.294, "c": 5.803}, "sites": [["Na", "2a", 0.75, 0.25, 0.75], ["B", "2b", 0.75, 0.25, 0.25], ["H", "8g", 0.25, 0.5175, 0.6295]], "relaxed_in": "r²SCAN", "starting_structure": "a calculated one from the Materials Project"}, "values": {"stable_charges": null, "transition_levels": null, "formation_energy_with_fermi_level_at_valence_band_top_eV": null, "formation_energy_with_fermi_level_in_mid_gap_eV": null}, "ground_state": {"method": "r²SCAN", "program": "our DFT code", "energy_above_hull_meV_per_atom": 0, "magnetic_order": "none"}, "notes_on_the_results": {"notes": ["The band edges are HSE06's, by our DFT code, 7.6 eV apart. Aligned by the mean electrostatic potential, HSE06's valence-band top lies 0.55 eV below r²SCAN's, and its conduction-band bottom 0.25 eV above r²SCAN's, whose gap is 6.82 eV with the supercell's settings. Unless it is said below, a deep level stays put while those edges move, so its depth changes by that edge's shift.", "The defect's levels aren't settled, since at a charge of −2 and −3 the whole cell rearranged. Started from the same rearrangement, the perfect supercell gains nothing that matters in PBEsol, so the rearrangement is the defect's own, and reaches too far for this cell.", "The study goes on without counting those runs of the defect, so none of the numbers below is settled. As the Fermi level rises through the gap, the defect's charge goes from +1 to −1. (+1/−1) lies 5.00 eV above the valence-band top and 2.62 eV below the conduction-band bottom. It takes more than one electron at once (negative U), and there the charge 0 lies 0.13 eV higher. A missing state could only deepen the donor level.", "At a charge of +1, it has 4 H at 1.52 Å, where B had 4 H at 1.22 Å. At a charge of −1, it has 3 H at 1.59 to 1.72 Å, where B had 4 H at 1.22 Å (of which 1 H is now 2.20 Å away), and lies 0.4 Å off the site, and 2 H atoms have moved 1.1 to 1.4 Å off their sites.", "Formation energy, not settled: 2.61 eV with the Fermi level in mid-gap (−1.20 eV at the valence-band top and 1.18 eV at the conduction-band bottom), with chemical potentials, counted from the elements at 0 K, of −0.33 eV for Ge and −0.29 eV for B, in equilibrium with solid NaGe from the Materials Project, solid NaH from the Materials Project and solid Na₂B₁₂H₁₂ from the Materials Project. By these energies the crystal can't form from H₂ at 1000 K and 1 bar (−0.71 eV for H), so the growth that needs the least of that gas is taken, whether or not it is the best. Where the energy is below zero, the defect would form until it had moved the Fermi level.", "At a charge of −1 the defect can capture a hole from the valence-band top, which frees 4.87 eV. Its luminescence isn't settled, since its levels aren't, so these numbers are only for information. The atoms then move, by 4.3 amu^½ Å in mass-weighted distance, and give 1.72 eV to phonons, so the emission peaks at 3.15 eV. Of that relaxation, 0.50 eV is the correction for the cell's size, mostly for the ions' polarisation beyond it. The motion and its forces are only those within the cell. By the forces that set off that motion, the phonons' mean energy is 68 meV, and so the Huang–Rhys factor is 25. That makes the band 0.81 eV wide at half its height in the cold, and 0.87 eV at 300 K. The two states' parabolas cross 1.4 eV up, which is the classical barrier to capture without light. Any error in HSE06's gap passes into these energies. This capture is at the level (0/−1), 4.87 eV above the valence-band top and 2.75 eV below the conduction-band bottom. That isn't among the levels above, since the state at a charge of 0 misses being stable by 0.13 eV where it comes nearest. In that state, with one unpaired electron and 83% of the atoms' spin on one Ge and two H, it has 4 H at 1.58 to 1.69 Å, where B had 4 H at 1.22 Å, and lies 0.3 Å off the site, and 2 H atoms have moved 0.7 Å away from the defect's site.", "At a charge of −1, −2 and −3 at least one starting structure didn't settle, or rearranged the whole cell, and is left out.", "These further numbers aren't settled. States at a charge of −2 and −3 aren't counted, since the whole cell rearranged. If they are counted, then by r²SCAN's own states, at +1, 0, −1, −2 and −3, (−1/−3) lies 0.69 eV below the conduction-band bottom, and the uncounted state at a charge of −2 misses being stable by 0.61 eV.", "The remaining notes are on the crystal's structure and ground state.", "The crystal's relaxation began in space group P-42_1c with 12 atoms in the primitive cell, and ended within 0.03 Å of the higher symmetry of space group P4_2/nmc."], "on_the_method": {"known_error": "Twenty donors' levels were 0.15 eV from measured ones on average, but the seven deeper than 0.1 eV were 0.4 off and the worst 1.4; formation energies were 0.5 eV off for Schottky and Frenkel pairs, nearly all in halides, and a like calculation of neutral oxygen vacancies was 0.8 eV off."}}, "run_times": {"this_property": ["Our DFT code, r²SCAN single point, 2 runs (12 atoms): 4 s (96 k-points) and 6 s (360 k-points) on 4 vCPUs (Intel Xeon).", "Our DFT code, HSE06 single point with band energies (12 atoms, 54 k-points, bands at 4 k-points): 17 s on 16 vCPUs (AMD EPYC).", "Our DFT code, r²SCAN single point with band energies (12 atoms, 245 k-points, bands at 4 k-points): 5 s on 4 vCPUs (Intel Xeon).", "Our DFT code, r²SCAN DFPT Γ-point phonons, permittivity and Born charges with their ground state (12 atoms, 96 k-points, further k-points of its own for the field's response): 15 s on 16 vCPUs (AMD EPYC).", "pydefect, finite-size charge corrections, 25 runs: 2 to 3 s each on 4 vCPUs (AMD EPYC), summing to 63 s.", "Its runs, timed or not, include those on the perfect crystal, and any on an element, but not those behind its hull of competing phases."]}}